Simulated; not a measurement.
{"formula": "Tb2ErN3", "space_group": "P-3m1", "property": "refractive index and optical absorption", "method": {"name": "r²SCAN by independent particles, moved to HSE06's gap, without excitons, local fields, phonons or spin–orbit coupling", "program": "our DFT code", "known_error": "We have no test with 4f electrons held in the core, and in our tests on 54 other crystals with direct gaps over 1.2 eV, it missed the refractive index measured below the gap by 3% on average."}, "notes": ["The 4f electrons of Tb and Er are held in the core, so every transition from or to them is missing, and the real crystal can absorb light below these onsets.", "The onsets share the error of HSE06's gap. In our tests on six semiconductors with 4f electrons in the core, HSE06's gap was narrower than the measured one, mostly an edge of absorption, by 0.35 eV on average and by up to 0.6.", "The remaining notes are on the crystal's structure and ground state.", "Tb and Er are calculated as trivalent, with their 4f electrons held in the core, so those moments and levels are left out. Their PAW files are pslibrary's, regenerated with an added f projector that was set by agreement with VASP."], "caution": "The crystal's structure or ground state is in some doubt; see the notes after the results.", "structure": {"cell": {"a": 3.458, "c": 8.471}, "sites": [["Tb", "2d", "1/3", "2/3", 0.3315], ["Er", "1a", 0, 0, 0], ["N", "1b", 0, 0, 0.5], ["N", "2d", "1/3", "2/3", 0.8373]], "relaxed_in": "r²SCAN", "starting_structure": "a calculated one from the Open Quantum Materials Database"}, "values": {"refractive_index_at_long_wavelengths": 3.11, "electronic_permittivity": 9.69, "refractive_index_at_589_nm": 2.92, "refractive_index_at_589_nm_by_polarisation": {"across c": 2.92, "along c": 2.91}, "birefringence_at_long_wavelengths": 0.004, "birefringence_at_589_nm": 0.008, "abbe_number": null, "onset_of_direct_absorption_at_1_per_μm_eV": 1.25, "onset_above_band_gap_eV": 0.42, "onset_of_direct_absorption_at_10_per_μm_eV": 1.32, "direct_absorption_at_589_nm_per_μm": 22, "efficiency_of_an_ideal_solar_cell_0.5_μm_thick_by_direct_absorption_percent": 18.7}, "ground_state": {"method": "r²SCAN", "program": "our DFT code", "energy_above_hull_meV_per_atom": 5, "magnetic_order_without_4f_moments": "none"}, "notes_on_the_results": {"notes": ["Every transition is moved up by 0.54 eV, which makes the least direct gap 1.25 eV, as in HSE06. The band gap in HSE06 is 0.83 eV, and without phonons nothing is absorbed between the two.", "The transition across r²SCAN's least direct gap, at M, is allowed: its Kane energy 2|p|²/m is 3.39 eV, as a mean over polarisations. That is summed over the 2 transitions within about 0.03 eV of the lowest.", "Up to 8 eV, the mean ε₂, smoothed by 0.1 eV, has a peak of 6.6 at 1.6 eV.", "Light of 589 nm lies above the direct gap, so the index there is the real part of a complex one, which we haven't tested and which can change fast with the wavelength. The mean index doesn't rise from 656 nm to 486, where it is 3.06 and 2.73, so it has no Abbe number.", "Sunlight (AM1.5G) offers 52.7 mA/cm² above the band gap of 0.83 eV, of which a film 500 nm thick on a mirror, with no reflection at its front, absorbs 37.6 by direct transitions. With only the radiative loss of a perfect absorber with that gap, a film's efficiency would be 18.7%. With so indirect a gap a real film also absorbs with a phonon's help, as silicon does, and could be far more efficient.", "The remaining notes are on the crystal's structure and ground state.", "In r²SCAN, a gap as narrow as this crystal's is often half the real one, or less."]}, "run_times": {"this_property": ["Our DFT code, HSE06 single point with band energies (6 atoms, 243 k-points, bands at 3 k-points): 97 s on 16 vCPUs (Intel Xeon).", "Our DFT code, r²SCAN single point with independent-particle optics (6 atoms, 450 k-points, 59 bands, k·p interpolation between the k-points): 46 s on 4 vCPUs (Intel Xeon).", "Our DFT code, r²SCAN single point with independent-particle optics (6 atoms, 450 k-points, 1 k-point for the optics, 24 empty bands): 16 s on 4 vCPUs (Intel Xeon).", "Together these used 30 vCPU-minutes."]}}